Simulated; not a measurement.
{"material": "amorphous SiO₂/largely crystalline HfO₂ with an oxide layer of 75% Ba and 25% Sc", "family": "dipole layers between amorphous silica and largely crystalline hafnia", "design": {"dopant": "Ba", "codopant": "Sc", "share": 25}, "added_cations_1e14_per_cm2": {"Ba": 5.44, "Sc": 1.81}, "method": "Learned potentials made this structure. NEP89 quenched the two films, and PET-MAD relaxed them, and then, with every mass set to 25 u, melted the middle of the stack at 5000 K, held it at 3200 K for 4.5 ps, cooled it to 1400 K in 9 ps and then to 100 K, and relaxed it. r²SCAN at 500 eV (PAW, Γ point, dipole correction) then relaxed it for up to 12 steps, towards 0.12 eV/Å. Atoms tagged 0 stayed where the potentials put them, and those tagged 2 moved as one body. The undoped stacks' and crystalline oxides' values were calculated beforehand in the DFT code, with the same PAW files. A threshold shift is the vacuum step of a blank, which is the same stack with a layer of HfO₂, less this stack's.", "check_against_measurements": "This method missed its check: for six elements, differences between mean shifts were 0.32 V off, where 0.25 was allowed and predicting no change gives 0.44. That supports a large change's direction, and not its size. The other quantities are unchecked. No measured shift was compared for Ba. Measured with Sc alone, in other stacks: −0.05 V for a whole film of its oxide, with fixed charge taken out (Adachi et al., ECS Transactions 11(4), 157, 2007).", "limits": "There is no silicon channel, gate metal or fixed charge, and the layer was put at the interface by hand. The potentials have no explicit long-range electrostatics. PET-MAD's energies favour large dipoles more than r²SCAN's do, so it probably exaggerates differences between layers. The slab's free faces can set its gap. The melt's height is fixed by an assumed volume for each oxide, which the added thickness mostly repeats.", "note": "This is one small glass. Its step scatters from glass to glass by 0.6 to 1.2 V, depending on the layer, so only the mean of many is a prediction. A state's shares are as the DFT code divides it among the atoms, and another division would give other shares.", "zero_of_the_shifts": "The blank only adds HfO₂ to HfO₂, which should shift nothing, yet its vacuum step lies 0.26 ± 0.05 V from that of the stack with no layer, for an unknown cause. So the zero of these shifts is unsure by about that much, and those from the blank were mostly more negative than the measured ones.", "threshold_shift_of_all_cells_V": {"mean": -1.13, "standard_error": 0.088, "cells": 126, "mean_from_the_stack_with_no_layer": -0.873}, "r2SCAN": {"vacuum_step_hafnia_less_silica_eV": -0.2, "slab_gap_eV": 4.164, "highest_filled_state_shares": {"Si": 0.0, "O": 0.95, "Hf": 0.05, "Ba": 0.0, "Sc": 0.0}, "lowest_empty_state_shares": {"Si": 0.12, "O": 0.59, "Hf": 0.03, "Ba": 0.24, "Sc": 0.02}, "threshold_shift_V": -1.401, "largest_force_left_eV_per_angstrom": 0.416, "dopants": {"Ba": {"effective_coordination_number": 4.88, "oxygen_bond_angstrom": 2.663, "share_of_its_oxygens_on_Si": 0.73, "share_of_its_oxygens_on_Hf": 0.38}, "Sc": {"effective_coordination_number": 5.07, "oxygen_bond_angstrom": 2.117, "share_of_its_oxygens_on_Si": 0.33, "share_of_its_oxygens_on_Hf": 0.83}}, "Si_O_Si_bridges": 41, "oxygens_on_one_Si": 14, "O_O_bonds": 0}, "structure_from_the_learned_potentials": {"cell_angstrom": [10.5, 10.5, 29.0], "elements": "Si Si Si Si O Si O O O O O O O O Si O Si O O O O Si Si O Si O Si Si O Si O Si O O Si O O Si Si O Si O O O Si O Si O O O O O O O O Si O O O Si O O O O O O Si O O O Si O O O O Hf Hf Hf O O Hf O Hf O Hf O O Hf O O Hf Hf O O Hf Hf O O Hf Hf O O O O Hf O O Hf O Hf O O Hf O O O O O O O Hf O O O O Hf Hf O O O O O Hf Hf O O O O O O O O Hf Hf O O O Ba Ba O O O Ba Sc Ba O Sc O Ba Ba O", "tags": "10110101010010101001100110010000001010010001110011011111001011010101111012222222211112211112212111111122111221212121221211121121221112221212222211111111111111111", "positions_angstrom": [[2.834, 8.379, 16.237], [0.029, 0.477, 6.046], [3.658, 0.331, 11.6], [1.289, 0.927, 9.624], [0.359, 4.674, 5.407], [7.223, 2.999, 10.801], [9.82, 3.483, 7.429], [7.919, 1.673, 11.463], [0.684, 6.24, 7.617], [3.138, 7.111, 15.156], [0.181, 1.954, 5.395], [3.672, 9.9, 7.698], [0.97, 7.914, 11.887], [10.15, 7.222, 5.418], [4.74, 3.797, 9.354], [7.643, 7.976, 5.496], [10.249, 6.296, 8.933], [6.54, 6.491, 7.294], [8.519, 3.264, 5.126], [4.542, 10.239, 10.297], [9.859, 7.677, 9.762], [5.299, 6.483, 8.306], [2.772, 0.63, 7.097], [3.433, 3.931, 10.201], [9.208, 0.754, 11.001], [7.267, 3.893, 7.348], [9.726, 9.904, 8.567], [3.702, 6.32, 13.733], [4.418, 3.445, 7.797], [9.18, 8.419, 5.922], [9.658, 9.838, 5.247], [4.358, 3.107, 6.227], [4.987, 6.878, 5.215], [2.139, 1.494, 8.325], [8.336, 1.445, 16.316], [1.559, 10.446, 6.255], [9.531, 7.771, 17.86], [0.732, 6.16, 5.986], [6.57, 6.749, 5.706], [5.208, 7.989, 8.981], [3.713, 6.039, 5.878], [9.44, 8.628, 7.542], [3.912, 6.239, 7.482], [5.843, 2.761, 9.967], [4.048, 9.158, 9.165], [3.258, 6.878, 12.257], [8.556, 4.02, 8.303], [9.779, 0.637, 7.491], [4.2, 1.317, 12.698], [7.123, 2.086, 15.476], [2.232, 6.563, 5.485], [10.476, 1.677, 10.281], [5.507, 5.329, 9.411], [9.744, 10.489, 12.255], [8.37, 3.309, 9.687], [10.297, 7.01, 11.225], [7.074, 5.351, 5.055], [8.817, 5.601, 8.626], [7.087, 4.161, 11.881], [9.993, 3.36, 5.818], [0.435, 5.682, 10.351], [2.334, 0.993, 10.862], [3.708, 4.437, 5.53], [0.747, 9.946, 9.206], [3.584, 1.677, 6.138], [9.14, 6.698, 12.231], [7.146, 3.866, 5.724], [5.288, 6.323, 13.705], [2.862, 8.306, 9.959], [8.689, 10.287, 9.745], [2.535, 8.155, 11.556], [5.812, 2.971, 5.493], [0.906, 7.961, 19.687], [0.781, 6.626, 23.892], [7.784, 6.626, 23.885], [4.284, 0.007, 22.414], [6.033, 2.672, 23.515], [7.784, 0.009, 22.416], [6.033, 4.142, 22.122], [9.536, 6.671, 21.929], [9.533, 2.671, 23.521], [8.63, 7.08, 15.144], [6.134, 6.988, 19.86], [5.963, 0.268, 18.287], [2.56, 4.724, 16.047], [6.035, 6.67, 21.929], [9.534, 4.143, 22.131], [4.466, 4.323, 18.498], [2.618, 5.248, 18.108], [4.271, 5.461, 20.246], [9.496, 6.141, 16.594], [7.784, 5.257, 22.412], [7.78, 3.819, 23.942], [7.887, 2.751, 20.073], [0.784, 5.259, 22.417], [9.542, 1.473, 19.751], [2.904, 7.848, 17.809], [7.925, 8.027, 19.904], [2.392, 1.387, 19.78], [4.333, 9.44, 18.549], [0.862, 5.562, 20.364], [0.746, 0.337, 20.402], [2.53, 1.423, 21.932], [2.532, 9.395, 22.131], [7.763, 9.536, 18.46], [3.075, 9.463, 12.331], [6.094, 8.276, 18.163], [0.782, 0.009, 22.418], [6.035, 1.42, 21.932], [7.745, 4.199, 18.599], [2.53, 6.674, 21.934], [0.752, 2.408, 18.916], [4.284, 5.258, 22.413], [8.062, 10.341, 16.505], [4.285, 6.624, 23.887], [4.086, 9.413, 16.261], [9.532, 9.394, 22.126], [4.284, 3.817, 23.94], [4.297, 0.24, 20.258], [6.034, 9.392, 22.125], [6.014, 1.631, 19.782], [6.067, 3.025, 18.304], [7.778, 5.513, 20.285], [0.783, 1.377, 23.892], [7.709, 0.241, 20.167], [9.668, 6.726, 19.803], [2.533, 2.671, 23.518], [8.75, 2.306, 17.742], [7.782, 9.068, 23.942], [0.78, 9.069, 23.943], [4.479, 4.423, 16.439], [2.513, 10.492, 18.347], [2.51, 6.644, 19.722], [2.532, 7.922, 23.519], [4.284, 9.066, 23.941], [0.784, 3.82, 23.945], [1.31, 8.898, 16.105], [7.784, 1.377, 23.891], [4.261, 7.987, 19.96], [4.283, 1.375, 23.887], [2.534, 4.144, 22.129], [9.533, 1.422, 21.935], [6.034, 7.92, 23.515], [9.532, 7.921, 23.515], [7.959, 4.863, 16.57], [2.922, 4.914, 13.991], [9.586, 5.172, 18.489], [6.702, 6.672, 11.549], [6.137, 6.804, 16.03], [3.958, 2.682, 19.569], [9.665, 10.381, 18.506], [0.438, 4.847, 16.002], [8.276, 3.869, 14.105], [0.77, 9.239, 18.194], [9.759, 9.299, 14.381], [9.774, 1.784, 15.557], [0.285, 2.904, 16.951], [6.107, 5.592, 18.403], [1.927, 3.564, 11.858], [4.624, 1.477, 15.35], [2.164, 2.83, 16.243]]}, "structure_after_r2SCAN": {"cell_angstrom": [10.5, 10.5, 29.0], "elements": "Si Si Si Si O Si O O O O O O O O Si O Si O O O O Si Si O Si O Si Si O Si O Si O O Si O O Si Si O Si O O O Si O Si O O O O O O O O Si O O O Si O O O O O O Si O O O Si O O O O Hf Hf Hf O O Hf O Hf O Hf O O Hf O O Hf Hf O O Hf Hf O O Hf Hf O O O O Hf O O Hf O Hf O O Hf O O O O O O O Hf O O O O Hf Hf O O O O O Hf Hf O O O O O O O O Hf Hf O O O Ba Ba O O O Ba Sc Ba O Sc O Ba Ba O", "tags": "10110101010010101001100110010000001010010001110011011111001011010101111012222222211112211112212111111122111221212121221211121121221112221212222211111111111111111", "positions_angstrom": [[4.008, 8.407, 15.902], [0.029, 0.477, 6.046], [3.698, 0.255, 11.531], [1.287, 0.931, 9.628], [0.359, 4.674, 5.407], [7.223, 2.962, 10.79], [9.82, 3.483, 7.429], [7.929, 1.624, 11.428], [0.684, 6.24, 7.617], [4.084, 7.074, 14.878], [0.181, 1.954, 5.395], [3.672, 9.9, 7.698], [1.308, 7.502, 11.912], [10.15, 7.222, 5.418], [4.728, 3.769, 9.371], [7.643, 7.976, 5.496], [10.31, 6.193, 8.947], [6.54, 6.491, 7.294], [8.519, 3.264, 5.126], [4.584, 10.209, 10.243], [9.963, 7.479, 9.945], [5.299, 6.483, 8.306], [2.772, 0.63, 7.097], [3.47, 3.808, 10.293], [9.228, 0.716, 10.98], [7.267, 3.893, 7.348], [9.726, 9.904, 8.567], [4.642, 6.478, 13.384], [4.418, 3.445, 7.797], [9.18, 8.419, 5.922], [9.658, 9.838, 5.247], [4.358, 3.107, 6.227], [4.987, 6.878, 5.215], [2.139, 1.494, 8.325], [9.554, 1.484, 15.836], [1.559, 10.446, 6.255], [10.869, 7.706, 17.47], [0.732, 6.16, 5.986], [6.57, 6.749, 5.706], [5.27, 8.005, 8.926], [3.713, 6.039, 5.878], [9.44, 8.628, 7.542], [3.912, 6.239, 7.482], [5.872, 2.726, 9.916], [4.095, 9.14, 9.11], [3.846, 6.936, 12.026], [8.556, 4.02, 8.303], [9.779, 0.637, 7.491], [4.307, 1.247, 12.588], [8.25, 2.066, 15.116], [2.232, 6.563, 5.485], [10.454, 1.655, 10.242], [5.49, 5.312, 9.392], [9.833, 10.457, 12.198], [8.38, 3.316, 9.688], [10.617, 6.623, 11.251], [7.074, 5.351, 5.055], [8.817, 5.601, 8.626], [7.123, 4.118, 11.87], [9.993, 3.36, 5.818], [0.642, 5.452, 10.173], [2.345, 0.928, 10.86], [3.708, 4.437, 5.53], [0.745, 9.934, 9.199], [3.584, 1.677, 6.138], [9.531, 6.088, 12.229], [7.146, 3.866, 5.724], [6.168, 6.881, 13.243], [2.912, 8.274, 9.866], [8.681, 10.225, 9.742], [2.784, 8.018, 11.468], [5.812, 2.971, 5.493], [2.211, 7.911, 19.331], [2.131, 6.561, 23.394], [9.135, 6.561, 23.387], [5.634, -0.058, 21.917], [7.384, 2.607, 23.017], [9.134, -0.056, 21.918], [7.384, 4.077, 21.624], [10.886, 6.606, 21.432], [10.883, 2.606, 23.024], [9.906, 7.297, 14.817], [7.476, 6.945, 19.368], [7.287, 0.239, 17.797], [3.836, 4.746, 15.656], [7.385, 6.605, 21.431], [10.885, 4.078, 21.633], [5.814, 4.302, 18.024], [3.967, 5.271, 17.649], [5.622, 5.424, 19.766], [10.778, 6.178, 16.09], [9.134, 5.192, 21.914], [9.13, 3.754, 23.444], [9.227, 2.725, 19.588], [2.134, 5.194, 21.92], [10.859, 1.445, 19.27], [4.107, 7.899, 17.471], [9.245, 7.987, 19.439], [3.71, 1.407, 19.294], [5.681, 9.411, 18.108], [2.204, 5.475, 19.854], [2.108, 0.239, 19.862], [3.881, 1.358, 21.434], [3.883, 9.33, 21.633], [9.106, 9.485, 17.985], [3.076, 9.404, 12.266], [7.42, 8.24, 17.672], [2.132, -0.056, 21.92], [7.386, 1.354, 21.434], [9.059, 4.174, 18.086], [3.88, 6.609, 21.436], [2.042, 2.385, 18.435], [5.634, 5.193, 21.916], [9.378, 10.377, 16.048], [5.636, 6.559, 23.39], [5.354, 9.303, 15.825], [10.883, 9.329, 21.628], [5.635, 3.752, 23.442], [5.651, 0.211, 19.783], [7.385, 9.327, 21.627], [7.356, 1.584, 19.304], [7.394, 2.996, 17.848], [9.131, 5.461, 19.765], [2.133, 1.312, 23.395], [9.036, 0.202, 19.677], [11.012, 6.632, 19.306], [3.884, 2.606, 23.02], [10.029, 2.294, 17.258], [9.132, 9.003, 23.445], [2.131, 9.004, 23.445], [5.738, 4.262, 15.977], [3.91, 10.559, 17.856], [3.832, 6.625, 19.281], [3.883, 7.857, 23.021], [5.634, 9.001, 23.444], [2.134, 3.754, 23.447], [2.548, 9.052, 15.811], [9.134, 1.312, 23.394], [5.622, 7.955, 19.505], [5.633, 1.31, 23.389], [3.884, 4.079, 21.631], [10.883, 1.358, 21.438], [7.384, 7.855, 23.017], [10.883, 7.856, 23.018], [9.258, 4.881, 16.027], [4.226, 4.933, 13.624], [10.95, 5.053, 17.929], [7.307, 6.649, 11.025], [7.442, 6.887, 15.468], [5.276, 2.659, 19.066], [10.966, 10.371, 18.023], [1.736, 4.936, 15.442], [9.08, 3.832, 13.546], [2.133, 9.308, 17.933], [11.011, 9.463, 14.101], [10.931, 1.929, 15.004], [1.448, 3.041, 16.492], [7.434, 5.574, 17.874], [2.621, 3.254, 12.42], [5.73, 1.47, 15.168], [3.305, 2.858, 15.73]]}, "run_times": ["melt and quench of 2 cells with the learned potential PET-MAD, 64 runs (161 atoms): 2,143 to 4,355 s each on 4 vCPUs (AMD EPYC, Intel Xeon).", "r²SCAN relaxation, 127 runs (161 atoms): 105 to 1,159 s each on 16 vCPUs (AMD EPYC, Intel Xeon).", "HSE06 single point, 4 runs (161 atoms): 403 to 1,160 s each on 16 vCPUs (AMD EPYC, Intel Xeon)."]}